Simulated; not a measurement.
{"formula": "SmAuAs2", "space_group": "Cmce", "property": "plasma frequency and Fermi velocity", "method": {"name": "r²SCAN", "program": "Our DFT code and BoltzTraP2 26.3.1", "known_error": "In our tests on 28 metals, its plasma frequencies missed the measured ones by 13% in the median and were mostly too high, most of all in the magnets Fe and FeSn, at 1.7 and 2.6 times the measured."}, "notes": ["BoltzTraP2 interpolated the bands from 819 irreducible k-points. The sums over the Fermi surface are at 300 K, without spin–orbit coupling. The plasma frequency is Drude's, unscreened. All electrons are taken to have one mean free path λ, which isn't calculated. Correlations that make electrons heavier are left out.", "The remaining notes are on the crystal's structure and ground state.", "Sm is calculated as trivalent, with its 4f electrons held in the core, so their moment and levels are left out. Its PAW file is pslibrary's, regenerated with an added f projector that was set by agreement with VASP.", "The ground state's values with spin–orbit coupling are our DFT code's without it, plus the changes that VASP finds in r²SCAN, since our DFT code can't add it with our PAW files that hold 4f electrons in the core."], "structure": {"cell": {"a": 5.721, "b": 5.735, "c": 20.649}, "sites": [["Sm", "8f", 0, 0.2371, 0.1168], ["Au", "8e", 0.25, 0.4766, 0.25], ["As", "8d", 0.2791, 0, 0], ["As", "8f", 0, 0.2378, 0.3421]], "relaxed_in": "r²SCAN", "starting_structure": "a calculated one from the Materials Project"}, "values": {"plasma_frequency_eV": 3.48, "rms_fermi_velocity_1e5_m_per_s": 8.49, "resistivity_times_mean_free_path_1e-16_ohm_m2": 37.3, "lowest_plasma_frequency_eV": 1.1, "highest_plasma_frequency_eV": 5.47, "resistivity_times_mean_free_path_along_best_axis_1e-16_ohm_m2": 16.5, "resistivity_times_mean_free_path_along_worst_axis_1e-16_ohm_m2": 258}, "ground_state": {"method": "r²SCAN", "program": "our DFT code", "energy_above_hull_meV_per_atom": 59, "magnetic_order_without_4f_moments": "none"}, "notes_on_the_results": {"notes": ["The plasma frequency is 5.47 eV along b, 2.29 along a and 1.10 along c, with a root mean square of 3.48. On their own k-mesh, these sums have 0.14 states per eV and atom at the Fermi level.", "The resistivity times λ is 16.5 × 10⁻¹⁶ Ω m² along b, 62.1 along a and 258 along c, with a harmonic mean of 37.3."]}, "run_times": {"this_property": ["Our DFT code, r²SCAN single point with band energies, 7 runs (16 atoms, 128 k-points): from 17 s (bands at 62 k-points) to 85 s (bands at 819 k-points) on 16 vCPUs (AMD EPYC), summing to 5.5 min.", "BoltzTraP2, band interpolation and Boltzmann transport, 4 runs (16 atoms, 8 bands): from 6 s (314 irreducible k-points) to 10 s (819 irreducible k-points) on 4 vCPUs (AMD EPYC), summing to 31 s.", "Together these used 90 vCPU-minutes."]}}